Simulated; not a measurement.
{"formula": "Zr2FeIr", "space_group": "P4/mmm", "property": "Bader charges", "method": {"name": "r²SCAN, with Bader's analysis of the density", "program": "our DFT code", "known_error": "In our tests on over 100 crystals, our DFT code's and VASP's mean charges of an element differed by 0.01 e in the median, and by about 0.3 e at most, in perchlorates, where our DFT code's match a calculation with all the electrons."}, "notes": ["A Bader charge is not an oxidation state: in a salt it's usually smaller, and in an alloy it also counts how the atoms share the space.", "Our own script averages the atoms' charges, and gives any maximum of the density on a bond between two like atoms of a non-metal or metalloid to those atoms.", "Electrons between the atoms, as in an electride, count as an atom's unless the density has a maximum there.", "The values leave out spin–orbit coupling.", "The remaining notes are on the crystal's structure and ground state.", "r²SCAN puts the magnetic metals Cr, Fe and Co too low in energy beside many of their compounds, so one that has been made can seem unstable, most of all where that element is among its competing phases.", "r²SCAN can give a metal moments that are too large, or that the real one lacks, and can choose the wrong order."], "values": {"mean_charges_e": {"Zr": 1.48, "Fe": -1.17, "Ir": -1.79}, "mean_basin_volumes_Å3": {"Zr": 13.6, "Fe": 17.9, "Ir": 23.4}}, "structure": {"cell": {"a": 3.242, "c": 6.521}, "sites": [["Zr", "2g", 0, 0, 0.2413], ["Fe", "1c", 0.5, 0.5, 0], ["Ir", "1d", 0.5, 0.5, 0.5]], "relaxed_in": "r²SCAN", "starting_structure": "a calculated one from the Alexandria database"}, "ground_state": {"method": "r²SCAN", "program": "our DFT code", "energy_above_hull_meV_per_atom": 95, "magnetic_order": "ferromagnetic"}, "notes_on_the_results": {"notes": ["The remaining notes are on the crystal's structure and ground state.", "Another structure of this formula, one built by analogy with a form of Hf₂FeIr, in space group Fm-3m, lies 36 meV per atom below the crystal."]}, "run_times": {"this_property": ["Our DFT code, r²SCAN single point with Bader charges (4 atoms, 3,200 k-points, spin-polarised): 45 s on 4 vCPUs (AMD EPYC)."]}}